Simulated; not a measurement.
{"formula": "MnNi9Ga2", "space_group": "P4/mmm", "property": "orbital make-up of the electronic states", "method": {"name": "r²SCAN, with Löwdin's projections of the states", "program": "our DFT code", "known_error": "In our tests on 61 crystals, our DFT code and VASP agreed within 0.05 eV on a centre and 1 point on a share nine times in ten, but another choice of orbitals often changes a share by 10 to 60% of itself, and typically moves a centre by 0.1 eV, or by 0.3 for an early metal's d and 0.7 for a metal's p."}, "notes": ["Our DFT code projects the states on free atoms' orbitals, made orthogonal by Löwdin's method, and our own script averages over energy, so counts and shares are approximate.", "A shell's centre is the mean energy of the middle 80% of its filled states, over all its element's atoms, and its marks are the means around their 10% and 90% points. Its count includes its share of the bonds, so a formally empty shell has one too.", "Energies are from the Fermi level, and states are counted down to −12 eV, or −17 for Ga 4s and Ga 4p. A shell may have gaps between its marks, so its centre is a mean and needn't be a level. Weight in a distant band can pull a mark far out, and the centre too.", "Densities of states are of both spins, and are converged to about 5%, except beside narrow peaks and in dips. Those at the Fermi level are averaged over about 0.1 eV, so beside a steep edge they take in its tail.", "The rest of the states lies in shells that aren't named, such as most elements' outer s, or in no orbital, as between the atoms. Most metals' empty p shells aren't projected on, so their neighbours' counts and shares take in part of that weight.", "The remaining notes are on the crystal's structure and ground state.", "r²SCAN can give a metal moments that are too large, or that the real one lacks, and can choose the wrong order."], "values": {"filled_shells": {"Mn 3d": {"electrons_per_atom": 5.7, "centre_eV": -2.59, "lower_mark_eV": -4.6, "upper_mark_eV": -0.7}, "Ni 3d": {"electrons_per_atom": 8.8, "centre_eV": -2.04, "lower_mark_eV": -3.9, "upper_mark_eV": -0.7}, "Ga 4s": {"electrons_per_atom": 1.3, "centre_eV": -7.5, "lower_mark_eV": -9.9, "upper_mark_eV": -2.3}, "Ga 4p": {"electrons_per_atom": 2.6, "centre_eV": -4.34, "lower_mark_eV": -7.4, "upper_mark_eV": -1.7}}, "states_at_the_fermi_level_per_eV_per_atom": 0.57, "mean_states_per_eV_per_atom_in_ranges_from_the_fermi_level": {"−1.5 to 0 eV": 1.91, "−0.3 to 0 eV": 0.63, "0 to 0.3 eV": 0.61, "0 to 1.5 eV": 0.45}, "shares_at_the_fermi_level_percent": {"Ni 3d": 73, "Mn 3d": 6, "Ga 4p": 5, "Ga 4s": 3, "the rest": 13}, "states_at_the_fermi_level_per_eV_per_atom_of_its_element": {"Mn 3d": 0.38, "Ni 3d": 0.56, "Ga 4s": 0.1, "Ga 4p": 0.17}}, "structure": {"cell": {"a": 3.548, "c": 10.586}, "sites": [["Mn", "1a", 0, 0, 0], ["Ni", "1c", 0.5, 0.5, 0], ["Ni", "2e", 0, 0.5, 0.5], ["Ni", "2h", 0.5, 0.5, 0.334], ["Ni", "4i", 0, 0.5, 0.1672], ["Ga", "2g", 0, 0, 0.3337]], "relaxed_in": "r²SCAN", "starting_structure": "a calculated one from the Materials Project"}, "ground_state": {"method": "r²SCAN", "program": "our DFT code", "energy_above_hull_meV_per_atom": 6, "magnetic_order": "ferromagnetic"}, "notes_on_the_results": {"notes": ["Within 1.5 eV of the Fermi level the density of states, per eV and atom and averaged over about 0.1 eV, is highest (2.92) at −0.90 eV. Within 1.5 eV of the Fermi level it is lowest (0.24) at +0.85 eV."]}, "run_times": {"this_property": ["Our DFT code, r²SCAN single point with density of states (12 atoms, 400 k-points, 2,527-point k-mesh for the density of states, spin-polarised): 57 s on 16 vCPUs (AMD EPYC)."]}}